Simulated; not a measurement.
{"material": "amorphous Mg₀.₈Nd₀.₂O₁.₁ on GaN", "family": "amorphous insulators on GaN and silicon carbide", "design": {"channel": "GaN", "host": "Mg", "guest": "Nd", "share": 0.2, "nitrogen": 0}, "what": "one periodic stack of amorphous Mg₀.₈Nd₀.₂O₁.₁ and GaN(0001), with two interfaces", "formula": "Ga120Mg48Nd12H18N120O75", "method": "Quenched from the melt with the learned potential PET-MAD, and partly relaxed in r²SCAN (our DFT code) with the channel's inner planes held. The barriers use this stack's line-up, HSE06 edges for the channel, and dielectric-dependent PBE0 edges for the vibrating glass. The channel is two mirrored halves, whose backs are capped with hydrogen and face each other across a gap.", "check_against_measurements": {"summary": "Barriers for holes were compared with 18 photoemission values from three groups, mostly of simple oxides on GaN. A change of insulator within one group's values was 0.63 eV off, against 1.03 eV for predicting no change, but among the metal oxides alone it was hardly better than predicting no change. Barriers for electrons failed the same check (1.6 eV off, no better than no change), and oxynitrides, the interface's own dipole and the other properties are unchecked.", "properties": {"barrier for holes": {"bar": "missed, with an error in a change of 0.63 eV, where 0.5 was allowed and predicting no change gives 1.03", "least_change_taken_as_resolved": "0.65 eV"}}, "failed": {"barrier for electrons": "an error in a change of 1.63 eV, against a bar of 0.50 and 1.60 for predicting no change"}}, "known_limit": "Against 12 measured cases on GaN and SiC, ten of this method's conduction edges were within about 0.8 eV, as often high as low. MgO's was about 3 eV too low, and that of an oxide of Al and Ti 1.5 eV too high. So a change in the barrier for electrons between insulators was no better than predicting none. Where our DFT code holds a lanthanide's 4f shell in the core, it uses pslibrary's PAW files with an added f projector. That projector was set by agreement with VASP, so a repeat in VASP isn't wholly independent.", "caveats": ["The learned potential treated Nd as La. DFT has Nd with its 4f shell in the core, so the edges leave out any 4f levels.", "By our own rule, a cell is partly crystallised if its cations' strongest Bragg peak is over half a perfect crystal's. Glassy ones have 0.15 to 0.4 of it, and some lie between.", "The hybrid's gaps of these glasses can miss those of real films by about 2 eV either way. Silica's is 9.9 eV against a measured 8.9 (Afanas'ev and Stesmans, 2000), and MgO's barriers on GaN are 2.3 eV for holes and 0.1 for electrons, against a measured 1.2 and 2.8 (Supardan and colleagues, 2019)."], "why_null": "On GaN, this method put the conduction edge about 3 eV too low for MgO, and 1.5 eV too high for an oxide of Al and Ti, so it gives no barrier for electrons for insulators like those.", "against_photoemission": "This very pair wasn't compared. In the check's MgO on GaN, the insulator's conduction edge over the channel's valence edge is 2.91 eV below one group's measured value, and the barrier for holes is 1.12 eV above one group's measured value. This design may miss by another amount.", "quench_ps": 13.8, "partly_crystallised": false, "strongest_bragg_peak_of_the_cations": 0.302, "barriers_ev": {"electrons": null, "holes": 1.721}, "r2scan_gap_at_one_k_point_ev": 2.072, "largest_force_left_ev_angstrom": 0.057, "structure_from_learned_potential": {"lattice_angstrom": [[9.567, 5.524, 0.0], [-9.567, 5.524, 0.0], [0.0, 0.0, 46.754]], "sites_fractional": [["Ga", 0.9953, 0.5003, 0.599], ["Ga", 0.1646, 0.8372, 0.5974], ["Ga", 0.9982, 0.002, 0.5997], ["Ga", 0.1612, 0.331, 0.5995], ["Ga", 0.3294, 0.6654, 0.5982], ["Ga", 0.3354, 0.1698, 0.6002], ["Ga", 0.4968, 0.5035, 0.6001], ["Ga", 0.6615, 0.8335, 0.6011], ["Ga", 0.4949, 0.9998, 0.5989], ["Ga", 0.664, 0.337, 0.602], ["Ga", 0.8315, 0.668, 0.5997], ["Ga", 0.8329, 0.1674, 0.6004], ["N", 0.1632, 0.6675, 0.5856], ["N", 0.3324, 0.0038, 0.5852], ["N", 0.1666, 0.167, 0.5864], ["N", 0.3285, 0.4979, 0.5859], ["N", 0.4976, 0.8337, 0.5861], ["N", 0.4998, 0.3375, 0.5867], ["N", 0.6641, 0.6693, 0.5867], ["N", 0.829, 0.999, 0.5868], ["N", 0.6651, 0.1693, 0.5877], ["N", 0.8288, 0.5, 0.5863], ["N", 0.9961, 0.8351, 0.5856], ["N", 0.9965, 0.3334, 0.5859], ["Ga", 0.1662, 0.6665, 0.544], ["Ga", 0.3336, 0.001, 0.5439], ["Ga", 0.167, 0.1666, 0.5446], ["Ga", 0.3329, 0.4993, 0.5443], ["Ga", 0.5004, 0.8335, 0.5444], ["Ga", 0.5004, 0.3338, 0.5449], ["Ga", 0.6664, 0.6671, 0.5448], ["Ga", 0.8326, 0.9996, 0.5448], ["Ga", 0.667, 0.1678, 0.5452], ["Ga", 0.8323, 0.4997, 0.5446], ["Ga", 0.9991, 0.8336, 0.5441], ["Ga", 0.9996, 0.3332, 0.5444], ["N", 0.0, 0.5, 0.5309], ["N", 0.1667, 0.8333, 0.5309], ["N", 0.0, 0.0, 0.5309], ["N", 0.1667, 0.3333, 0.5309], ["N", 0.3333, 0.6667, 0.5309], ["N", 0.3333, 0.1667, 0.5309], ["N", 0.5, 0.5, 0.5309], ["N", 0.6667, 0.8333, 0.5309], ["N", 0.5, 0.0, 0.5309], ["N", 0.6667, 0.3333, 0.5309], ["N", 0.8333, 0.6667, 0.5309], ["N", 0.8333, 0.1667, 0.5309], ["Ga", 0.0, 0.5, 0.489], ["Ga", 0.1667, 0.8333, 0.489], ["Ga", 0.0, 0.0, 0.489], ["Ga", 0.1667, 0.3333, 0.489], ["Ga", 0.3333, 0.6667, 0.489], ["Ga", 0.3333, 0.1667, 0.489], ["Ga", 0.5, 0.5, 0.489], ["Ga", 0.6667, 0.8333, 0.489], ["Ga", 0.5, 0.0, 0.489], ["Ga", 0.6667, 0.3333, 0.489], ["Ga", 0.8333, 0.6667, 0.489], ["Ga", 0.8333, 0.1667, 0.489], ["N", 0.1667, 0.6667, 0.4753], ["N", 0.3333, 1.0, 0.4753], ["N", 0.1667, 0.1667, 0.4753], ["N", 0.3333, 0.5, 0.4753], ["N", 0.5, 0.8333, 0.4753], ["N", 0.5, 0.3333, 0.4753], ["N", 0.6667, 0.6667, 0.4753], ["N", 0.8333, 1.0, 0.4753], ["N", 0.6667, 0.1667, 0.4753], ["N", 0.8333, 0.5, 0.4753], ["N", 0.0, 0.8333, 0.4753], ["N", 1.0, 0.3333, 0.4753], ["Ga", 0.1667, 0.6667, 0.4335], ["Ga", 0.3333, 1.0, 0.4335], ["Ga", 0.1667, 0.1667, 0.4335], ["Ga", 0.3333, 0.5, 0.4335], ["Ga", 0.5, 0.8333, 0.4335], ["Ga", 0.5, 0.3333, 0.4335], ["Ga", 0.6667, 0.6667, 0.4335], ["Ga", 0.8333, 1.0, 0.4335], ["Ga", 0.6667, 0.1667, 0.4335], ["Ga", 0.8333, 0.5, 0.4335], ["Ga", 0.0, 0.8333, 0.4335], ["Ga", 1.0, 0.3333, 0.4335], ["N", 0.0, 0.5, 0.4198], ["N", 0.1667, 0.8333, 0.4198], ["N", 0.0, 0.0, 0.4198], ["N", 0.1667, 0.3333, 0.4198], ["N", 0.3333, 0.6667, 0.4198], ["N", 0.3333, 0.1667, 0.4198], ["N", 0.5, 0.5, 0.4198], ["N", 0.6667, 0.8333, 0.4198], ["N", 0.5, 0.0, 0.4198], ["N", 0.6667, 0.3333, 0.4198], ["N", 0.8333, 0.6667, 0.4198], ["N", 0.8333, 0.1667, 0.4198], ["Ga", 0.0, 0.5, 0.3779], ["Ga", 0.1667, 0.8333, 0.3779], ["Ga", 0.0, 0.0, 0.3779], ["Ga", 0.1667, 0.3333, 0.3779], ["Ga", 0.3333, 0.6667, 0.3779], ["Ga", 0.3333, 0.1667, 0.3779], ["Ga", 0.5, 0.5, 0.3779], ["Ga", 0.6667, 0.8333, 0.3779], ["Ga", 0.5, 0.0, 0.3779], ["Ga", 0.6667, 0.3333, 0.3779], ["Ga", 0.8333, 0.6667, 0.3779], ["Ga", 0.8333, 0.1667, 0.3779], ["N", 0.1667, 0.6667, 0.3642], ["N", 0.3333, 1.0, 0.3642], ["N", 0.1667, 0.1667, 0.3642], ["N", 0.3333, 0.5, 0.3642], ["N", 0.5, 0.8333, 0.3642], ["N", 0.5, 0.3333, 0.3642], ["N", 0.6667, 0.6667, 0.3642], ["N", 0.8333, 1.0, 0.3642], ["N", 0.6667, 0.1667, 0.3642], ["N", 0.8333, 0.5, 0.3642], ["N", 0.0, 0.8333, 0.3642], ["N", 1.0, 0.3333, 0.3642], ["H", 0.3333, 1.0, 0.3424], ["H", 0.1667, 0.1667, 0.3424], ["H", 0.3333, 0.5, 0.3424], ["H", 0.5, 0.8333, 0.3424], ["H", 0.6667, 0.6667, 0.3424], ["H", 0.6667, 0.1667, 0.3424], ["H", 0.8333, 0.5, 0.3424], ["H", 0.0, 0.8333, 0.3424], ["H", 1.0, 0.3333, 0.3424], ["Ga", 0.0018, 0.4969, 0.0003], ["Ga", 0.1736, 0.8358, 0.9998], ["Ga", 0.0112, 0.0026, 0.9994], ["Ga", 0.1731, 0.3349, 0.0002], ["Ga", 0.3372, 0.6663, 0.0019], ["Ga", 0.3412, 0.1698, 0.0001], ["Ga", 0.5079, 0.5024, 0.9999], ["Ga", 0.678, 0.8345, 0.001], ["Ga", 0.5045, 0.9971, 0.9998], ["Ga", 0.6723, 0.3355, 0.0003], ["Ga", 0.8399, 0.668, 0.9989], ["Ga", 0.8388, 0.164, 0.9988], ["N", 0.1689, 0.6663, 0.0138], ["N", 0.3403, 0.0015, 0.0136], ["N", 0.174, 0.1687, 0.0139], ["N", 0.3393, 0.5004, 0.0142], ["N", 0.5075, 0.8334, 0.0139], ["N", 0.5061, 0.3353, 0.0141], ["N", 0.6741, 0.6672, 0.0141], ["N", 0.8433, 0.0023, 0.0137], ["N", 0.6719, 0.1655, 0.0128], ["N", 0.8382, 0.5016, 0.0139], ["N", 0.0061, 0.8344, 0.0134], ["N", 0.003, 0.3308, 0.0135], ["Ga", 0.1666, 0.6667, 0.0556], ["Ga", 0.3343, 0.0003, 0.0554], ["Ga", 0.1674, 0.1668, 0.0555], ["Ga", 0.3341, 0.4996, 0.0557], ["Ga", 0.5012, 0.8337, 0.0556], ["Ga", 0.5008, 0.3337, 0.0556], ["Ga", 0.6676, 0.6664, 0.0556], ["Ga", 0.8351, 0.0008, 0.0554], ["Ga", 0.6677, 0.1666, 0.055], ["Ga", 0.834, 0.5008, 0.0554], ["Ga", 0.0005, 0.8333, 0.0551], ["Ga", 0.0002, 0.3328, 0.0553], ["N", 0.0, 0.5, 0.0692], ["N", 0.1667, 0.8333, 0.0692], ["N", 0.0, 0.0, 0.0692], ["N", 0.1667, 0.3333, 0.0692], ["N", 0.3333, 0.6667, 0.0692], ["N", 0.3333, 0.1667, 0.0692], ["N", 0.5, 0.5, 0.0692], ["N", 0.6667, 0.8333, 0.0692], ["N", 0.5, 0.0, 0.0692], ["N", 0.6667, 0.3333, 0.0692], ["N", 0.8333, 0.6667, 0.0692], ["N", 0.8333, 0.1667, 0.0692], ["Ga", 0.0, 0.5, 0.1111], ["Ga", 0.1667, 0.8333, 0.1111], ["Ga", 0.0, 0.0, 0.1111], ["Ga", 0.1667, 0.3333, 0.1111], ["Ga", 0.3333, 0.6667, 0.1111], ["Ga", 0.3333, 0.1667, 0.1111], ["Ga", 0.5, 0.5, 0.1111], ["Ga", 0.6667, 0.8333, 0.1111], ["Ga", 0.5, 0.0, 0.1111], ["Ga", 0.6667, 0.3333, 0.1111], ["Ga", 0.8333, 0.6667, 0.1111], ["Ga", 0.8333, 0.1667, 0.1111], ["N", 0.1667, 0.6667, 0.1248], ["N", 0.3333, 1.0, 0.1248], ["N", 0.1667, 0.1667, 0.1248], ["N", 0.3333, 0.5, 0.1248], ["N", 0.5, 0.8333, 0.1248], ["N", 0.5, 0.3333, 0.1248], ["N", 0.6667, 0.6667, 0.1248], ["N", 0.8333, 1.0, 0.1248], ["N", 0.6667, 0.1667, 0.1248], ["N", 0.8333, 0.5, 0.1248], ["N", 0.0, 0.8333, 0.1248], ["N", 1.0, 0.3333, 0.1248], ["Ga", 0.1667, 0.6667, 0.1666], ["Ga", 0.3333, 1.0, 0.1666], ["Ga", 0.1667, 0.1667, 0.1666], ["Ga", 0.3333, 0.5, 0.1666], ["Ga", 0.5, 0.8333, 0.1666], ["Ga", 0.5, 0.3333, 0.1666], ["Ga", 0.6667, 0.6667, 0.1666], ["Ga", 0.8333, 1.0, 0.1666], ["Ga", 0.6667, 0.1667, 0.1666], ["Ga", 0.8333, 0.5, 0.1666], ["Ga", 0.0, 0.8333, 0.1666], ["Ga", 1.0, 0.3333, 0.1666], ["N", 0.0, 0.5, 0.1803], ["N", 0.1667, 0.8333, 0.1803], ["N", 0.0, 0.0, 0.1803], ["N", 0.1667, 0.3333, 0.1803], ["N", 0.3333, 0.6667, 0.1803], ["N", 0.3333, 0.1667, 0.1803], ["N", 0.5, 0.5, 0.1803], ["N", 0.6667, 0.8333, 0.1803], ["N", 0.5, 0.0, 0.1803], ["N", 0.6667, 0.3333, 0.1803], ["N", 0.8333, 0.6667, 0.1803], ["N", 0.8333, 0.1667, 0.1803], ["Ga", 0.0, 0.5, 0.2222], ["Ga", 0.1667, 0.8333, 0.2222], ["Ga", 0.0, 0.0, 0.2222], ["Ga", 0.1667, 0.3333, 0.2222], ["Ga", 0.3333, 0.6667, 0.2222], ["Ga", 0.3333, 0.1667, 0.2222], ["Ga", 0.5, 0.5, 0.2222], ["Ga", 0.6667, 0.8333, 0.2222], ["Ga", 0.5, 0.0, 0.2222], ["Ga", 0.6667, 0.3333, 0.2222], ["Ga", 0.8333, 0.6667, 0.2222], ["Ga", 0.8333, 0.1667, 0.2222], ["N", 0.1667, 0.6667, 0.2359], ["N", 0.3333, 1.0, 0.2359], ["N", 0.1667, 0.1667, 0.2359], ["N", 0.3333, 0.5, 0.2359], ["N", 0.5, 0.8333, 0.2359], ["N", 0.5, 0.3333, 0.2359], ["N", 0.6667, 0.6667, 0.2359], ["N", 0.8333, 1.0, 0.2359], ["N", 0.6667, 0.1667, 0.2359], ["N", 0.8333, 0.5, 0.2359], ["N", 0.0, 0.8333, 0.2359], ["N", 1.0, 0.3333, 0.2359], ["H", 0.3333, 1.0, 0.2577], ["H", 0.1667, 0.1667, 0.2577], ["H", 0.3333, 0.5, 0.2577], ["H", 0.5, 0.8333, 0.2577], ["H", 0.6667, 0.6667, 0.2577], ["H", 0.6667, 0.1667, 0.2577], ["H", 0.8333, 0.5, 0.2577], ["H", 0.0, 0.8333, 0.2577], ["H", 1.0, 0.3333, 0.2577], ["Mg", 0.6402, 0.0998, 0.7788], ["Mg", 0.1196, 0.7091, 0.7661], ["Mg", 0.4534, 0.3142, 0.7767], ["O", 0.2049, 0.5198, 0.9132], ["O", 0.3152, 0.332, 0.686], ["O", 0.6558, 0.3409, 0.6421], ["O", 0.6339, 0.5143, 0.6882], ["O", 0.4856, 0.1636, 0.7047], ["O", 0.6421, 0.9237, 0.7942], ["O", 0.3422, 0.8212, 0.8774], ["O", 0.6776, 0.3374, 0.9609], ["Nd", 0.0813, 0.1159, 0.7757], ["O", 0.219, 0.0561, 0.8025], ["Mg", 0.5252, 0.5982, 0.8121], ["Mg", 0.3428, 0.0006, 0.7795], ["Mg", 0.4805, 0.0314, 0.8801], ["Mg", 0.6893, 0.3188, 0.8922], ["O", 0.2394, 0.2506, 0.8577], ["O", 0.8342, 0.6772, 0.639], ["O", 0.3487, 0.593, 0.803], ["Mg", 0.1631, 0.8198, 0.8876], ["O", 0.3467, 0.1739, 0.6401], ["Mg", 0.3402, 0.1952, 0.8293], ["Nd", 0.2401, 0.6702, 0.8338], ["Mg", 0.6831, 0.6761, 0.9377], ["O", 0.5155, 0.5083, 0.9606], ["O", 0.0453, 0.7624, 0.8521], ["O", 0.2945, 0.2494, 0.7485], ["Mg", 0.8617, 0.1984, 0.7201], ["O", 0.036, 0.2706, 0.742], ["O", 0.2094, 0.989, 0.9086], ["O", 0.1787, 0.3403, 0.9608], ["O", 0.8365, 0.153, 0.9581], ["O", 0.9963, 0.5037, 0.6383], ["Mg", 0.8399, 0.5043, 0.9405], ["Mg", 0.0168, 0.8345, 0.9384], ["Mg", 0.3169, 0.1847, 0.7102], ["Nd", 0.4551, 0.7549, 0.7637], ["O", 0.4449, 0.1684, 0.8587], ["O", 0.5082, 0.9865, 0.9593], ["O", 0.5333, 0.1545, 0.9142], ["Mg", 0.1655, 0.6593, 0.9465], ["O", 0.0003, 0.489, 0.9606], ["O", 0.6922, 0.8408, 0.9616], ["O", 0.4839, 0.9738, 0.754], ["O", 0.6485, 0.8335, 0.6419], ["Mg", 0.7288, 0.8735, 0.7144], ["O", 0.152, 0.322, 0.6392], ["O", 0.002, 0.0091, 0.6395], ["O", 0.8632, 0.3273, 0.6899], ["Nd", 0.9174, 0.2199, 0.8685], ["Mg", 0.6028, 0.5642, 0.7262], ["Mg", 0.624, 0.2311, 0.8326], ["O", 0.8612, 0.0139, 0.8467], ["O", 0.7524, 0.0355, 0.6943], ["O", 0.2101, 0.6202, 0.745], ["O", 0.322, 0.6587, 0.6377], ["Nd", 0.0097, 0.8575, 0.7215], ["O", 0.1869, 0.8408, 0.9602], ["O", 0.5412, 0.7007, 0.7207], ["O", 0.8471, 0.6709, 0.9593], ["O", 0.3442, 0.5332, 0.8612], ["Mg", 0.9212, 0.5472, 0.8438], ["O", 0.7752, 0.2086, 0.8111], ["Nd", 0.6553, 0.1514, 0.6676], ["O", 0.7635, 0.2376, 0.7501], ["Nd", 0.8661, 0.8328, 0.8657], ["O", 0.1773, 0.0238, 0.6864], ["Mg", 0.6698, 0.1691, 0.9448], ["Mg", 0.1897, 0.6745, 0.7064], ["Mg", 0.0024, 0.8443, 0.6565], ["Mg", 0.1877, 0.1838, 0.9416], ["O", 0.6288, 0.6667, 0.7758], ["O", 0.5158, 0.6828, 0.9168], ["Mg", 0.304, 0.1616, 0.8871], ["Nd", 0.8393, 0.5186, 0.6754], ["Mg", 0.7735, 0.8613, 0.7827], ["O", 0.4363, 0.3907, 0.8134], ["O", 0.9881, 0.5749, 0.8028], ["O", 0.0398, 0.2115, 0.9083], ["O", 0.3376, 0.6689, 0.9623], ["Mg", 0.3735, 0.6673, 0.892], ["O", 0.8675, 0.9465, 0.7463], ["O", 0.6113, 0.4259, 0.7509], ["O", 0.4772, 0.9866, 0.6384], ["O", 0.0522, 0.7105, 0.6863], ["O", 0.663, 0.1071, 0.8622], ["O", 0.7259, 0.415, 0.8526], ["O", 0.8629, 0.3445, 0.9097], ["Mg", 0.7057, 0.0189, 0.8298], ["O", 0.2438, 0.8172, 0.7988], ["O", 0.6649, 0.6622, 0.8429], ["Mg", 0.3848, 0.9664, 0.7199], ["Mg", 0.514, 0.3444, 0.9407], ["O", 0.1808, 0.5117, 0.6851], ["Mg", 0.3505, 0.511, 0.943], ["Mg", 0.0371, 0.5124, 0.8978], ["O", 0.3529, 0.3268, 0.9125], ["Mg", 0.1607, 0.6744, 0.6521], ["O", 0.3496, 0.176, 0.9606], ["Mg", 0.2232, 0.3663, 0.8904], ["Mg", 0.3098, 0.4867, 0.6566], ["O", 0.8528, 0.8441, 0.9135], ["Mg", 0.8298, 0.9873, 0.6588], ["O", 0.4919, 0.5169, 0.6397], ["Mg", 0.8614, 0.9907, 0.9417], ["O", 0.9335, 0.6498, 0.7471], ["Nd", 0.9583, 0.3607, 0.7829], ["O", 0.9243, 0.8335, 0.7977], ["O", 0.2158, 0.9112, 0.7443], ["O", 0.0291, 0.0092, 0.9596], ["Mg", 0.4928, 0.3612, 0.6608], ["O", 0.0415, 0.6735, 0.9143], ["Nd", 0.7894, 0.5884, 0.7846], ["Mg", 0.6718, 0.6734, 0.6595], ["O", 0.0413, 0.4757, 0.8571], ["Mg", 0.2654, 0.3961, 0.8276], ["Mg", 0.4685, 0.8209, 0.6568], ["Mg", 0.0048, 0.3523, 0.6585], ["Mg", 0.5167, 0.8145, 0.9478], ["Mg", 0.1789, 0.1686, 0.6571], ["O", 0.8443, 0.1663, 0.6401], ["O", 0.1609, 0.8398, 0.6365], ["Nd", 0.2444, 0.4289, 0.7252], ["Mg", 0.3511, 0.0175, 0.9417], ["O", 0.836, 0.8288, 0.6853], ["O", 0.3494, 0.8446, 0.687], ["Mg", 0.3102, 0.9888, 0.6591], ["O", 0.0948, 0.287, 0.8048], ["Nd", 0.5388, 0.475, 0.8722], ["Mg", 0.6231, 0.272, 0.7349], ["Mg", 0.0055, 0.3225, 0.9407], ["O", 0.6703, 0.4775, 0.9112], ["O", 0.513, 0.1818, 0.7931], ["Mg", 0.0976, 0.8606, 0.8148]]}, "structure_after_r2scan": {"lattice_angstrom": [[9.567, 5.524, 0.0], [-9.567, 5.524, 0.0], [0.0, 0.0, 46.754]], "sites_fractional": [["Ga", 0.9955, 0.5017, 0.5988], ["Ga", 0.1645, 0.8382, 0.5978], ["Ga", 0.9984, 0.0037, 0.5997], ["Ga", 0.164, 0.3321, 0.5991], ["Ga", 0.3298, 0.6656, 0.5991], ["Ga", 0.3359, 0.1707, 0.6005], ["Ga", 0.4977, 0.5039, 0.6011], ["Ga", 0.6612, 0.8339, 0.6017], ["Ga", 0.4943, 0.9994, 0.5996], ["Ga", 0.6637, 0.3375, 0.6019], ["Ga", 0.8316, 0.6701, 0.5999], ["Ga", 0.8338, 0.1693, 0.601], ["N", 0.1643, 0.6686, 0.586], ["N", 0.3328, 0.0043, 0.5855], ["N", 0.1673, 0.1674, 0.5862], ["N", 0.3308, 0.4999, 0.5862], ["N", 0.4972, 0.834, 0.5865], ["N", 0.5002, 0.3386, 0.5869], ["N", 0.6637, 0.67, 0.587], ["N", 0.8285, 0.0005, 0.5872], ["N", 0.6651, 0.1692, 0.5881], ["N", 0.8289, 0.5015, 0.5865], ["N", 0.9966, 0.8365, 0.5857], ["N", 0.9977, 0.3346, 0.5862], ["Ga", 0.1666, 0.6668, 0.5443], ["Ga", 0.3336, 0.0011, 0.5442], ["Ga", 0.1671, 0.1666, 0.5446], ["Ga", 0.3334, 0.4998, 0.5445], ["Ga", 0.5002, 0.8335, 0.5447], ["Ga", 0.5003, 0.3343, 0.5451], ["Ga", 0.6661, 0.6672, 0.5451], ["Ga", 0.8323, 0.9998, 0.5451], ["Ga", 0.6668, 0.1675, 0.5454], ["Ga", 0.8322, 0.5, 0.5447], ["Ga", 0.9991, 0.8337, 0.5443], ["Ga", 0.9996, 0.3332, 0.5445], ["N", 0.0, 0.5, 0.5309], ["N", 0.1667, 0.8333, 0.5309], ["N", 0.0, 0.0, 0.5309], ["N", 0.1667, 0.3333, 0.5309], ["N", 0.3333, 0.6667, 0.5309], ["N", 0.3333, 0.1667, 0.5309], ["N", 0.5, 0.5, 0.5309], ["N", 0.6667, 0.8333, 0.5309], ["N", 0.5, 0.0, 0.5309], ["N", 0.6667, 0.3333, 0.5309], ["N", 0.8333, 0.6667, 0.5309], ["N", 0.8333, 0.1667, 0.5309], ["Ga", 0.0, 0.5, 0.489], ["Ga", 0.1667, 0.8333, 0.489], ["Ga", 0.0, 0.0, 0.489], ["Ga", 0.1667, 0.3333, 0.489], ["Ga", 0.3333, 0.6667, 0.489], ["Ga", 0.3333, 0.1667, 0.489], ["Ga", 0.5, 0.5, 0.489], ["Ga", 0.6667, 0.8333, 0.489], ["Ga", 0.5, 0.0, 0.489], ["Ga", 0.6667, 0.3333, 0.489], ["Ga", 0.8333, 0.6667, 0.489], ["Ga", 0.8333, 0.1667, 0.489], ["N", 0.1667, 0.6667, 0.4753], ["N", 0.3333, 1.0, 0.4753], ["N", 0.1667, 0.1667, 0.4753], ["N", 0.3333, 0.5, 0.4753], ["N", 0.5, 0.8333, 0.4753], ["N", 0.5, 0.3333, 0.4753], ["N", 0.6667, 0.6667, 0.4753], ["N", 0.8333, 1.0, 0.4753], ["N", 0.6667, 0.1667, 0.4753], ["N", 0.8333, 0.5, 0.4753], ["N", 0.0, 0.8333, 0.4753], ["N", 1.0, 0.3333, 0.4753], ["Ga", 0.1667, 0.6667, 0.4335], ["Ga", 0.3333, 1.0, 0.4335], ["Ga", 0.1667, 0.1667, 0.4335], ["Ga", 0.3333, 0.5, 0.4335], ["Ga", 0.5, 0.8333, 0.4335], ["Ga", 0.5, 0.3333, 0.4335], ["Ga", 0.6667, 0.6667, 0.4335], ["Ga", 0.8333, 1.0, 0.4335], ["Ga", 0.6667, 0.1667, 0.4335], ["Ga", 0.8333, 0.5, 0.4335], ["Ga", 0.0, 0.8333, 0.4335], ["Ga", 1.0, 0.3333, 0.4335], ["N", 0.0, 0.5, 0.4198], ["N", 0.1667, 0.8333, 0.4198], ["N", 0.0, 0.0, 0.4198], ["N", 0.1667, 0.3333, 0.4198], ["N", 0.3333, 0.6667, 0.4198], ["N", 0.3333, 0.1667, 0.4198], ["N", 0.5, 0.5, 0.4198], ["N", 0.6667, 0.8333, 0.4198], ["N", 0.5, 0.0, 0.4198], ["N", 0.6667, 0.3333, 0.4198], ["N", 0.8333, 0.6667, 0.4198], ["N", 0.8333, 0.1667, 0.4198], ["Ga", 0.0, 0.5, 0.3779], ["Ga", 0.1667, 0.8333, 0.3779], ["Ga", 0.0, 0.0, 0.3779], ["Ga", 0.1667, 0.3333, 0.3779], ["Ga", 0.3333, 0.6667, 0.3779], ["Ga", 0.3333, 0.1667, 0.3779], ["Ga", 0.5, 0.5, 0.3779], ["Ga", 0.6667, 0.8333, 0.3779], ["Ga", 0.5, 0.0, 0.3779], ["Ga", 0.6667, 0.3333, 0.3779], ["Ga", 0.8333, 0.6667, 0.3779], ["Ga", 0.8333, 0.1667, 0.3779], ["N", 0.1667, 0.6667, 0.3642], ["N", 0.3333, 1.0, 0.3642], ["N", 0.1667, 0.1667, 0.3642], ["N", 0.3333, 0.5, 0.3642], ["N", 0.5, 0.8333, 0.3642], ["N", 0.5, 0.3333, 0.3642], ["N", 0.6667, 0.6667, 0.3642], ["N", 0.8333, 1.0, 0.3642], ["N", 0.6667, 0.1667, 0.3642], ["N", 0.8333, 0.5, 0.3642], ["N", 0.0, 0.8333, 0.3642], ["N", 1.0, 0.3333, 0.3642], ["H", 0.3333, 1.0, 0.3424], ["H", 0.1667, 0.1667, 0.3424], ["H", 0.3333, 0.5, 0.3424], ["H", 0.5, 0.8333, 0.3424], ["H", 0.6667, 0.6667, 0.3424], ["H", 0.6667, 0.1667, 0.3424], ["H", 0.8333, 0.5, 0.3424], ["H", 0.0, 0.8333, 0.3424], ["H", 1.0, 0.3333, 0.3424], ["Ga", 0.9971, 0.4939, 0.0002], ["Ga", 0.1692, 0.8329, 0.9995], ["Ga", 0.0067, 0.9998, 0.9992], ["Ga", 0.1691, 0.3329, 0.0006], ["Ga", 0.3328, 0.6639, 0.0018], ["Ga", 0.3374, 0.1673, 0.0002], ["Ga", 0.5037, 0.5004, 0.9998], ["Ga", 0.6742, 0.8325, 0.0006], ["Ga", 0.5009, 0.9949, 0.9998], ["Ga", 0.6682, 0.3334, 0.0001], ["Ga", 0.8352, 0.6651, 0.9987], ["Ga", 0.8342, 0.1612, 0.9988], ["N", 0.1648, 0.6637, 0.0137], ["N", 0.3364, 0.9989, 0.0135], ["N", 0.1702, 0.1662, 0.0138], ["N", 0.3359, 0.4986, 0.0142], ["N", 0.504, 0.8309, 0.0138], ["N", 0.5025, 0.3334, 0.014], ["N", 0.6705, 0.6653, 0.0139], ["N", 0.8396, 0.9998, 0.0135], ["N", 0.6683, 0.1639, 0.0128], ["N", 0.8343, 0.4992, 0.0138], ["N", 0.0022, 0.8319, 0.0131], ["N", 0.9992, 0.3285, 0.0135], ["Ga", 0.1659, 0.6664, 0.0554], ["Ga", 0.3337, 0.9999, 0.0552], ["Ga", 0.167, 0.1664, 0.0553], ["Ga", 0.3339, 0.4996, 0.0556], ["Ga", 0.5009, 0.8334, 0.0555], ["Ga", 0.5003, 0.3335, 0.0554], ["Ga", 0.6674, 0.6663, 0.0553], ["Ga", 0.8346, 0.0005, 0.0552], ["Ga", 0.6671, 0.1664, 0.0549], ["Ga", 0.8334, 0.5004, 0.0553], ["Ga", 0.9999, 0.833, 0.0549], ["Ga", 0.9996, 0.3325, 0.0553], ["N", 0.0, 0.5, 0.0692], ["N", 0.1667, 0.8333, 0.0692], ["N", 0.0, 0.0, 0.0692], ["N", 0.1667, 0.3333, 0.0692], ["N", 0.3333, 0.6667, 0.0692], ["N", 0.3333, 0.1667, 0.0692], ["N", 0.5, 0.5, 0.0692], ["N", 0.6667, 0.8333, 0.0692], ["N", 0.5, 0.0, 0.0692], ["N", 0.6667, 0.3333, 0.0692], ["N", 0.8333, 0.6667, 0.0692], ["N", 0.8333, 0.1667, 0.0692], ["Ga", 0.0, 0.5, 0.1111], ["Ga", 0.1667, 0.8333, 0.1111], ["Ga", 0.0, 0.0, 0.1111], ["Ga", 0.1667, 0.3333, 0.1111], ["Ga", 0.3333, 0.6667, 0.1111], ["Ga", 0.3333, 0.1667, 0.1111], ["Ga", 0.5, 0.5, 0.1111], ["Ga", 0.6667, 0.8333, 0.1111], ["Ga", 0.5, 0.0, 0.1111], ["Ga", 0.6667, 0.3333, 0.1111], ["Ga", 0.8333, 0.6667, 0.1111], ["Ga", 0.8333, 0.1667, 0.1111], ["N", 0.1667, 0.6667, 0.1248], ["N", 0.3333, 1.0, 0.1248], ["N", 0.1667, 0.1667, 0.1248], ["N", 0.3333, 0.5, 0.1248], ["N", 0.5, 0.8333, 0.1248], ["N", 0.5, 0.3333, 0.1248], ["N", 0.6667, 0.6667, 0.1248], ["N", 0.8333, 1.0, 0.1248], ["N", 0.6667, 0.1667, 0.1248], ["N", 0.8333, 0.5, 0.1248], ["N", 0.0, 0.8333, 0.1248], ["N", 1.0, 0.3333, 0.1248], ["Ga", 0.1667, 0.6667, 0.1666], ["Ga", 0.3333, 1.0, 0.1666], ["Ga", 0.1667, 0.1667, 0.1666], ["Ga", 0.3333, 0.5, 0.1666], ["Ga", 0.5, 0.8333, 0.1666], ["Ga", 0.5, 0.3333, 0.1666], ["Ga", 0.6667, 0.6667, 0.1666], ["Ga", 0.8333, 1.0, 0.1666], ["Ga", 0.6667, 0.1667, 0.1666], ["Ga", 0.8333, 0.5, 0.1666], ["Ga", 0.0, 0.8333, 0.1666], ["Ga", 1.0, 0.3333, 0.1666], ["N", 0.0, 0.5, 0.1803], ["N", 0.1667, 0.8333, 0.1803], ["N", 0.0, 0.0, 0.1803], ["N", 0.1667, 0.3333, 0.1803], ["N", 0.3333, 0.6667, 0.1803], ["N", 0.3333, 0.1667, 0.1803], ["N", 0.5, 0.5, 0.1803], ["N", 0.6667, 0.8333, 0.1803], ["N", 0.5, 0.0, 0.1803], ["N", 0.6667, 0.3333, 0.1803], ["N", 0.8333, 0.6667, 0.1803], ["N", 0.8333, 0.1667, 0.1803], ["Ga", 0.0, 0.5, 0.2222], ["Ga", 0.1667, 0.8333, 0.2222], ["Ga", 0.0, 0.0, 0.2222], ["Ga", 0.1667, 0.3333, 0.2222], ["Ga", 0.3333, 0.6667, 0.2222], ["Ga", 0.3333, 0.1667, 0.2222], ["Ga", 0.5, 0.5, 0.2222], ["Ga", 0.6667, 0.8333, 0.2222], ["Ga", 0.5, 0.0, 0.2222], ["Ga", 0.6667, 0.3333, 0.2222], ["Ga", 0.8333, 0.6667, 0.2222], ["Ga", 0.8333, 0.1667, 0.2222], ["N", 0.1667, 0.6667, 0.2359], ["N", 0.3333, 1.0, 0.2359], ["N", 0.1667, 0.1667, 0.2359], ["N", 0.3333, 0.5, 0.2359], ["N", 0.5, 0.8333, 0.2359], ["N", 0.5, 0.3333, 0.2359], ["N", 0.6667, 0.6667, 0.2359], ["N", 0.8333, 1.0, 0.2359], ["N", 0.6667, 0.1667, 0.2359], ["N", 0.8333, 0.5, 0.2359], ["N", 0.0, 0.8333, 0.2359], ["N", 1.0, 0.3333, 0.2359], ["H", 0.3333, 1.0, 0.2577], ["H", 0.1667, 0.1667, 0.2577], ["H", 0.3333, 0.5, 0.2577], ["H", 0.5, 0.8333, 0.2577], ["H", 0.6667, 0.6667, 0.2577], ["H", 0.6667, 0.1667, 0.2577], ["H", 0.8333, 0.5, 0.2577], ["H", 0.0, 0.8333, 0.2577], ["H", 1.0, 0.3333, 0.2577], ["Mg", 0.6118, 0.0855, 0.7794], ["Mg", 0.1006, 0.6602, 0.7704], ["Mg", 0.4566, 0.311, 0.7764], ["O", 0.1911, 0.5107, 0.9133], ["O", 0.3097, 0.3275, 0.6873], ["O", 0.6573, 0.3407, 0.642], ["O", 0.6378, 0.5144, 0.6898], ["O", 0.4859, 0.1644, 0.7017], ["O", 0.6318, 0.9104, 0.7934], ["O", 0.3222, 0.8037, 0.8749], ["O", 0.6682, 0.3331, 0.9607], ["Nd", 0.089, 0.1138, 0.7722], ["O", 0.1957, 0.0401, 0.8036], ["Mg", 0.5131, 0.5902, 0.812], ["Mg", 0.319, 0.9874, 0.7798], ["Mg", 0.459, 0.0185, 0.8807], ["Mg", 0.6677, 0.3066, 0.892], ["O", 0.2331, 0.2433, 0.8573], ["O", 0.8339, 0.6832, 0.6391], ["O", 0.339, 0.591, 0.8024], ["Mg", 0.1446, 0.8031, 0.8869], ["O", 0.3467, 0.1755, 0.6401], ["Mg", 0.3324, 0.1822, 0.8282], ["Nd", 0.221, 0.6501, 0.8343], ["Mg", 0.6726, 0.6706, 0.9368], ["O", 0.5062, 0.5039, 0.9604], ["O", 0.024, 0.7386, 0.852], ["O", 0.3002, 0.2738, 0.7493], ["Mg", 0.8442, 0.1954, 0.7212], ["O", 0.0197, 0.2577, 0.741], ["O", 0.2062, 0.9761, 0.9072], ["O", 0.1709, 0.3361, 0.9611], ["O", 0.829, 0.1486, 0.9583], ["O", 0.9949, 0.5042, 0.6384], ["Mg", 0.8293, 0.498, 0.9398], ["Mg", 0.0049, 0.8257, 0.9382], ["Mg", 0.3058, 0.1699, 0.7132], ["Nd", 0.4495, 0.7442, 0.7636], ["O", 0.4374, 0.1693, 0.8602], ["O", 0.5015, 0.9822, 0.9597], ["O", 0.5195, 0.1424, 0.9147], ["Mg", 0.1554, 0.6516, 0.9461], ["O", 0.9902, 0.482, 0.9606], ["O", 0.6854, 0.8371, 0.961], ["O", 0.4532, 0.9492, 0.7558], ["O", 0.6482, 0.8351, 0.6425], ["Mg", 0.7336, 0.874, 0.7154], ["O", 0.1584, 0.3242, 0.6386], ["O", 0.9996, 0.0139, 0.6392], ["O", 0.8088, 0.328, 0.6974], ["Nd", 0.8889, 0.2021, 0.8708], ["Mg", 0.5956, 0.5591, 0.7285], ["Mg", 0.607, 0.2158, 0.8336], ["O", 0.8405, 0.9979, 0.8492], ["O", 0.7484, 0.0361, 0.6947], ["O", 0.2105, 0.6122, 0.7447], ["O", 0.3213, 0.6579, 0.6389], ["Nd", 0.0124, 0.8512, 0.7211], ["O", 0.1771, 0.834, 0.9599], ["O", 0.5426, 0.7023, 0.7206], ["O", 0.8369, 0.6639, 0.9591], ["O", 0.3244, 0.5209, 0.8602], ["Mg", 0.9041, 0.5265, 0.8438], ["O", 0.7513, 0.1869, 0.8125], ["Nd", 0.6527, 0.1534, 0.6669], ["O", 0.7428, 0.2202, 0.7521], ["Nd", 0.8422, 0.8103, 0.8645], ["O", 0.1674, 0.0177, 0.6846], ["Mg", 0.6627, 0.1655, 0.9443], ["Mg", 0.1849, 0.6655, 0.7068], ["Mg", 0.0042, 0.8531, 0.6573], ["Mg", 0.1806, 0.1812, 0.9425], ["O", 0.6178, 0.6516, 0.7749], ["O", 0.5021, 0.6776, 0.9169], ["Mg", 0.2869, 0.1514, 0.8871], ["Nd", 0.8364, 0.5213, 0.6726], ["Mg", 0.7661, 0.8478, 0.7834], ["O", 0.4288, 0.3829, 0.8136], ["O", 0.969, 0.537, 0.8023], ["O", 0.0221, 0.2023, 0.9084], ["O", 0.3286, 0.6639, 0.9623], ["Mg", 0.3611, 0.6561, 0.8911], ["O", 0.8751, 0.932, 0.7475], ["O", 0.6176, 0.4197, 0.7511], ["O", 0.4746, 0.9852, 0.6393], ["O", 0.0471, 0.7034, 0.6875], ["O", 0.6418, 0.0889, 0.8631], ["O", 0.7086, 0.4033, 0.8518], ["O", 0.8425, 0.3323, 0.9096], ["Mg", 0.6874, 0.9993, 0.8305], ["O", 0.2174, 0.7993, 0.7984], ["O", 0.6377, 0.6504, 0.8451], ["Mg", 0.3864, 0.974, 0.7202], ["Mg", 0.5034, 0.3398, 0.9404], ["O", 0.164, 0.4985, 0.6847], ["Mg", 0.341, 0.5058, 0.9424], ["Mg", 0.0211, 0.4979, 0.8978], ["O", 0.3364, 0.3185, 0.9124], ["Mg", 0.1599, 0.6767, 0.653], ["O", 0.3411, 0.1704, 0.9606], ["Mg", 0.2043, 0.3548, 0.8896], ["Mg", 0.3115, 0.4847, 0.6582], ["O", 0.845, 0.8345, 0.9127], ["Mg", 0.8293, 0.9889, 0.6597], ["O", 0.4933, 0.5151, 0.6409], ["Mg", 0.8551, 0.9858, 0.9403], ["O", 0.9476, 0.6597, 0.7496], ["Nd", 0.931, 0.3232, 0.7851], ["O", 0.894, 0.8017, 0.8029], ["O", 0.2316, 0.9925, 0.7411], ["O", 0.0216, 0.0045, 0.9593], ["Mg", 0.4902, 0.3568, 0.6633], ["O", 0.0258, 0.6596, 0.9143], ["Nd", 0.7861, 0.579, 0.7842], ["Mg", 0.6721, 0.6754, 0.661], ["O", 0.0238, 0.4536, 0.8573], ["Mg", 0.2508, 0.3801, 0.8268], ["Mg", 0.467, 0.821, 0.6583], ["Mg", 0.0153, 0.3562, 0.6562], ["Mg", 0.5081, 0.8099, 0.9476], ["Mg", 0.1797, 0.1692, 0.6577], ["O", 0.8471, 0.1755, 0.6413], ["O", 0.1597, 0.8405, 0.637], ["Nd", 0.2273, 0.4166, 0.7258], ["Mg", 0.3434, 0.0112, 0.9416], ["O", 0.8402, 0.8331, 0.686], ["O", 0.3424, 0.8402, 0.6881], ["Mg", 0.309, 0.9918, 0.6598], ["O", 0.086, 0.2686, 0.8028], ["Nd", 0.5143, 0.45, 0.8702], ["Mg", 0.6557, 0.2986, 0.7273], ["Mg", 0.9977, 0.3168, 0.9414], ["O", 0.6508, 0.4654, 0.9098], ["O", 0.4861, 0.1627, 0.7965], ["Mg", 0.0787, 0.847, 0.8157]]}, "definitions": "The barrier for holes is the channel's valence edge less the insulator's, and that for electrons is the insulator's conduction edge less the channel's. By our own rule, the glass's valence edge passes over one filled level for every 20 anions, which in oxides usually puts it 0.2 to 0.7 eV under the highest, and with nitrogen can put it further. Its conduction edge passes over up to as many empty levels that are spread over fewer than ten atoms.", "run_times": ["r²SCAN and HSE06 on the channel's crystal in our DFT code (4 atoms): 11 s on 16 vCPUs (Intel Xeon).", "melt, quench and vibrations of the glass with PET-MAD, 6 runs (126 atoms): 2,586 to 3,061 s each on 4 vCPUs (AMD EPYC).", "r²SCAN relaxation of the glass in our DFT code, 6 runs (126 atoms): 118 to 537 s each on 16 vCPUs (AMD EPYC, Intel Xeon).", "levels of the glass in our DFT code, once with HSE06 and twice with dielectric-dependent PBE0, 6 runs (126 atoms): 333 to 636 s each on 16 vCPUs (AMD EPYC, Intel Xeon).", "melt and quench of the insulator on the channel with PET-MAD, 10 runs (303 atoms): 688 to 2,067 s each on 16 vCPUs (AMD EPYC, Intel Xeon).", "r²SCAN relaxation of the stack in our DFT code, 10 runs (393 atoms): 474 to 1,076 s each on 16 vCPUs (AMD EPYC, Intel Xeon)."]}